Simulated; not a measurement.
{"material": "amorphous SiO₂/largely crystalline HfO₂ with an oxide layer of 50% Li and 50% Mg", "family": "dipole layers between amorphous silica and largely crystalline hafnia", "design": {"dopant": "Li", "codopant": "Mg", "share": 50}, "added_cations_1e14_per_cm2": {"Li": 3.63, "Mg": 3.63}, "method": "Learned potentials made this structure. NEP89 quenched the two films, and PET-MAD relaxed them, and then, with every mass set to 25 u, melted the middle of the stack at 5000 K, held it at 3200 K for 4.5 ps, cooled it to 1400 K in 9 ps and then to 100 K, and relaxed it. r²SCAN at 500 eV (PAW, Γ point, dipole correction) then relaxed it for up to 12 steps, towards 0.12 eV/Å. Atoms tagged 0 stayed where the potentials put them, and those tagged 2 moved as one body. The undoped stacks' and crystalline oxides' values were calculated beforehand in the DFT code, with the same PAW files. A threshold shift is the vacuum step of a blank, which is the same stack with a layer of HfO₂, less this stack's.", "check_against_measurements": "This method missed its check: for six elements, differences between mean shifts were 0.32 V off, where 0.25 was allowed and predicting no change gives 0.44. That supports a large change's direction, and not its size. The other quantities are unchecked. No measured shift was compared for Li.", "limits": "There is no silicon channel, gate metal or fixed charge, and the layer was put at the interface by hand. The potentials have no explicit long-range electrostatics. PET-MAD's energies favour large dipoles more than r²SCAN's do, so it probably exaggerates differences between layers. The slab's free faces can set its gap. The melt's height is fixed by an assumed volume for each oxide, which the added thickness mostly repeats.", "note": "This is one small glass. Its step scatters from glass to glass by 0.6 to 1.2 V, depending on the layer, so only the mean of many is a prediction. A state's shares are as the DFT code divides it among the atoms, and another division would give other shares.", "zero_of_the_shifts": "The blank only adds HfO₂ to HfO₂, which should shift nothing, yet its vacuum step lies 0.26 ± 0.05 V from that of the stack with no layer, for an unknown cause. So the zero of these shifts is unsure by about that much, and those from the blank were mostly more negative than the measured ones.", "threshold_shift_of_all_cells_V": {"mean": -0.678, "standard_error": 0.085, "cells": 128, "mean_from_the_stack_with_no_layer": -0.414}, "r2SCAN": {"vacuum_step_hafnia_less_silica_eV": -0.743, "slab_gap_eV": 4.3, "highest_filled_state_shares": {"Si": 0.0, "O": 0.95, "Hf": 0.03, "Li": 0.0, "Mg": 0.01}, "lowest_empty_state_shares": {"Si": 0.01, "O": 0.41, "Hf": 0.57, "Li": 0.01, "Mg": 0.01}, "threshold_shift_V": -1.036, "largest_force_left_eV_per_angstrom": 0.464, "dopants": {"Li": {"effective_coordination_number": 3.39, "oxygen_bond_angstrom": 2.055, "share_of_its_oxygens_on_Si": 0.73, "share_of_its_oxygens_on_Hf": 0.33}, "Mg": {"effective_coordination_number": 4.27, "oxygen_bond_angstrom": 2.066, "share_of_its_oxygens_on_Si": 0.5, "share_of_its_oxygens_on_Hf": 0.5}}, "Si_O_Si_bridges": 43, "oxygens_on_one_Si": 10, "O_O_bonds": 0}, "structure_from_the_learned_potentials": {"cell_angstrom": [10.5, 10.5, 28.0], "elements": "Si O O Si O O O O O O O O O O Si O O O O Si O Si O Si O O O Si O O Si O Si Si O O O O O Si O O Si Si Si Si Si O O O O O O Si Si O O O Si Si Si Si O O O O O O Si Si O O O O O Hf O O Hf Hf O O O Hf Hf O Hf O Hf O O Hf O O O O O O O O O O Hf Hf O Hf O Hf Hf Hf O O Hf O O O O O O O O Hf O O O O O O Hf O O Hf O Hf Hf O Hf O Hf Hf Hf O O O Li Li Mg Mg O O O O O O Li Li Mg Mg", "tags": "01100000110010110111111101010010011001101110101111100110110000110000011012222112121222122211122222122121112111112111221112112121122211112221212211111111111111", "positions_angstrom": [[5.218, 5.362, 8.185], [1.165, 6.254, 12.03], [7.367, 3.992, 11.805], [4.324, 3.213, 6.296], [1.137, 1.319, 6.112], [6.629, 0.207, 6.314], [0.399, 10.289, 8.266], [4.559, 6.758, 7.626], [1.387, 5.158, 9.212], [3.884, 1.862, 12.515], [2.836, 3.386, 5.654], [2.194, 7.564, 6.842], [0.426, 8.241, 10.432], [7.838, 1.337, 8.432], [1.42, 3.504, 9.412], [9.579, 6.041, 10.232], [4.456, 1.588, 6.425], [8.905, 9.61, 9.621], [6.699, 0.2, 10.638], [0.03, 2.45, 13.862], [5.526, 5.599, 9.74], [4.58, 9.615, 9.64], [3.867, 10.269, 10.948], [6.882, 0.1, 12.294], [0.028, 6.51, 5.693], [10.051, 0.928, 14.285], [10.154, 7.907, 7.847], [10.375, 6.943, 11.34], [5.563, 3.87, 5.42], [4.366, 4.037, 7.718], [2.649, 2.894, 12.206], [4.326, 9.26, 6.473], [7.028, 4.199, 6.122], [10.216, 5.05, 9.162], [9.202, 7.136, 12.416], [3.38, 8.829, 8.838], [7.637, 2.713, 6.33], [5.51, 8.307, 10.133], [7.217, 1.628, 12.829], [1.472, 2.885, 6.39], [3.584, 6.62, 11.059], [7.975, 9.495, 12.511], [8.097, 0.544, 9.815], [0.607, 7.782, 6.524], [2.748, 6.045, 12.327], [0.201, 0.11, 6.645], [8.881, 0.6, 15.384], [6.028, 6.697, 12.135], [1.496, 2.307, 13.175], [0.128, 3.335, 15.167], [0.189, 8.51, 15.003], [1.792, 2.91, 7.982], [9.182, 0.542, 6.333], [5.169, 6.81, 10.772], [8.225, 2.669, 11.954], [9.522, 5.233, 7.743], [9.541, 3.095, 12.793], [2.242, 2.855, 10.629], [10.381, 8.952, 9.079], [7.81, 1.194, 6.83], [5.103, 0.162, 6.866], [3.623, 8.076, 7.412], [10.279, 3.467, 9.608], [8.774, 1.642, 10.799], [5.194, 0.178, 8.474], [0.514, 9.245, 5.809], [6.644, 5.122, 7.417], [0.252, 3.848, 5.917], [9.777, 5.136, 6.156], [3.906, 0.176, 12.541], [3.05, 4.431, 12.546], [8.309, 4.967, 5.434], [2.174, 2.227, 16.763], [5.552, 8.67, 20.755], [5.553, 5.951, 20.571], [2.055, 7.206, 22.153], [2.054, 5.952, 20.571], [5.606, 10.142, 16.85], [9.086, 6.038, 18.347], [5.55, 1.95, 22.144], [7.36, 10.157, 18.934], [3.8, 0.657, 22.509], [3.791, 10.03, 18.878], [7.301, 9.788, 21.041], [0.302, 4.543, 21.059], [2.049, 3.425, 20.762], [3.917, 8.707, 17.272], [7.298, 3.097, 22.578], [9.049, 1.95, 22.147], [9.052, 3.428, 20.766], [7.968, 1.876, 15.668], [3.808, 3.424, 17.287], [7.404, 2.16, 18.28], [7.301, 8.352, 22.575], [2.045, 0.702, 20.558], [9.056, 5.956, 20.577], [9.048, 0.703, 20.558], [2.054, 8.672, 20.755], [8.682, 7.664, 17.115], [0.299, 3.097, 22.58], [5.55, 0.699, 20.557], [5.385, 2.301, 16.548], [3.802, 4.54, 21.051], [2.053, 0.847, 18.377], [0.313, 4.815, 18.853], [5.434, 5.997, 18.528], [3.803, 8.354, 22.574], [2.024, 6.198, 18.373], [7.114, 3.634, 16.337], [0.477, 3.586, 17.091], [5.977, 7.721, 17.821], [3.752, 4.711, 18.933], [5.552, 7.204, 22.154], [5.412, 4.795, 16.918], [3.716, 7.244, 18.676], [3.87, 2.013, 18.681], [7.298, 0.656, 22.514], [3.805, 5.909, 22.526], [7.893, 9.858, 15.081], [9.619, 0.086, 16.752], [2.136, 4.769, 16.93], [3.803, 9.788, 21.037], [7.293, 5.207, 18.918], [3.224, 6.885, 13.61], [7.303, 5.909, 22.531], [0.303, 7.269, 18.433], [9.053, 8.675, 20.763], [0.198, 2.078, 18.397], [8.961, 0.908, 18.545], [5.552, 3.424, 20.76], [0.31, 5.909, 22.534], [2.048, 1.95, 22.146], [6.904, 4.302, 14.554], [5.702, 0.938, 18.372], [6.895, 8.393, 16.183], [9.001, 4.518, 16.974], [0.304, 9.79, 21.039], [0.297, 0.655, 22.514], [9.055, 7.207, 22.159], [0.32, 8.738, 16.998], [7.301, 4.542, 21.056], [0.357, 10.016, 18.873], [3.8, 3.098, 22.575], [0.307, 8.353, 22.573], [6.068, 3.276, 13.138], [7.792, 8.163, 11.256], [5.226, 7.316, 13.876], [7.53, 5.607, 13.106], [4.802, 8.172, 15.531], [2.156, 7.604, 16.702], [2.875, 10.046, 13.594], [5.44, 10.271, 13.018], [7.198, 7.28, 14.551], [2.145, 10.046, 16.794], [2.117, 0.674, 15.14], [6.092, 0.844, 15.427], [8.907, 8.415, 13.897], [2.173, 8.281, 14.562]]}, "structure_after_r2SCAN": {"cell_angstrom": [10.5, 10.5, 28.0], "elements": "Si O O Si O O O O O O O O O O Si O O O O Si O Si O Si O O O Si O O Si O Si Si O O O O O Si O O Si Si Si Si Si O O O O O O Si Si O O O Si Si Si Si O O O O O O Si Si O O O O O Hf O O Hf Hf O O O Hf Hf O Hf O Hf O O Hf O O O O O O O O O O Hf Hf O Hf O Hf Hf Hf O O Hf O O O O O O O O Hf O O O O O O Hf O O Hf O Hf Hf O Hf O Hf Hf Hf O O O Li Li Mg Mg O O O O O O Li Li Mg Mg", "tags": "01100000110010110111111101010010011001101110101111100110110000110000011012222112121222122211122222122121112111112111221112112121122211112221212211111111111111", "positions_angstrom": [[5.218, 5.362, 8.185], [1.399, 6.396, 12.029], [7.603, 4.145, 11.323], [4.324, 3.213, 6.296], [1.137, 1.319, 6.112], [6.629, 0.207, 6.314], [0.399, 10.289, 8.266], [4.559, 6.758, 7.626], [1.478, 5.324, 9.026], [4.144, 2.089, 12.344], [2.836, 3.386, 5.654], [2.194, 7.564, 6.842], [0.56, 8.348, 10.418], [7.838, 1.337, 8.432], [1.565, 3.684, 9.35], [9.751, 6.158, 10.262], [4.456, 1.588, 6.425], [8.902, 9.575, 9.592], [6.856, 0.348, 10.682], [0.276, 3.117, 13.545], [5.54, 5.644, 9.732], [4.608, 9.623, 9.599], [4.038, 10.356, 10.916], [7.165, 0.376, 12.339], [0.028, 6.51, 5.693], [10.268, 1.647, 14.061], [10.154, 7.907, 7.847], [10.583, 7.063, 11.358], [5.563, 3.87, 5.42], [4.366, 4.037, 7.718], [2.96, 3.167, 12.073], [4.326, 9.26, 6.473], [7.028, 4.199, 6.122], [10.308, 5.173, 9.136], [9.432, 7.244, 12.451], [3.38, 8.829, 8.838], [7.637, 2.713, 6.33], [5.654, 8.397, 10.006], [7.548, 1.968, 12.664], [1.472, 2.885, 6.39], [3.766, 6.885, 11.09], [8.256, 9.739, 12.425], [8.206, 0.572, 9.793], [0.607, 7.782, 6.524], [3.001, 6.258, 12.366], [0.201, 0.11, 6.645], [8.986, 1.427, 15.04], [6.318, 6.873, 12.01], [1.756, 2.662, 13.008], [0.338, 4.295, 14.605], [0.445, 9.26, 14.608], [1.792, 2.91, 7.982], [9.182, 0.542, 6.333], [5.341, 6.933, 10.738], [8.514, 2.874, 11.612], [9.522, 5.233, 7.743], [9.828, 3.527, 12.32], [2.544, 3.176, 10.504], [10.381, 8.952, 9.079], [7.81, 1.194, 6.83], [5.103, 0.162, 6.866], [3.623, 8.076, 7.412], [10.444, 3.629, 9.67], [9.06, 1.669, 10.632], [5.194, 0.178, 8.474], [0.514, 9.245, 5.809], [6.644, 5.122, 7.417], [0.252, 3.848, 5.917], [9.777, 5.136, 6.156], [4.178, 0.41, 12.45], [3.417, 4.663, 12.495], [8.309, 4.967, 5.434], [2.345, 3.281, 16.362], [5.747, 9.666, 20.26], [5.748, 6.947, 20.075], [2.25, 8.202, 21.657], [2.25, 6.948, 20.075], [5.674, 11.003, 16.424], [9.249, 7.026, 17.898], [5.745, 2.946, 21.649], [7.518, 11.159, 18.423], [3.995, 1.653, 22.013], [3.938, 11.035, 18.399], [7.496, 10.784, 20.546], [0.498, 5.539, 20.563], [2.244, 4.422, 20.267], [3.959, 9.765, 16.781], [7.494, 4.094, 22.083], [9.244, 2.946, 21.651], [9.247, 4.425, 20.27], [8.314, 2.841, 15.351], [3.992, 4.409, 16.798], [7.532, 3.157, 17.831], [7.496, 9.348, 22.079], [2.24, 1.698, 20.062], [9.251, 6.953, 20.081], [9.244, 1.7, 20.062], [2.249, 9.668, 20.259], [9.133, 8.633, 16.606], [0.495, 4.093, 22.084], [5.745, 1.696, 20.061], [5.595, 3.228, 16.113], [3.997, 5.536, 20.556], [2.198, 1.856, 17.886], [0.492, 5.779, 18.348], [5.717, 6.987, 18.025], [3.999, 9.35, 22.078], [2.285, 7.165, 17.93], [7.335, 4.548, 15.976], [0.663, 4.602, 16.571], [6.877, 8.483, 17.759], [3.968, 5.705, 18.421], [5.748, 8.2, 21.658], [5.614, 5.83, 16.302], [4.041, 8.272, 18.153], [4.058, 3.019, 18.213], [7.494, 1.652, 22.018], [4.0, 6.905, 22.03], [7.867, 10.82, 14.728], [9.68, 0.86, 16.391], [2.323, 5.792, 16.433], [3.998, 10.785, 20.542], [7.487, 5.946, 18.418], [3.47, 7.042, 13.677], [7.498, 6.905, 22.036], [0.553, 8.214, 18.109], [9.248, 9.671, 20.268], [0.318, 3.059, 17.83], [9.106, 1.924, 18.066], [5.748, 4.421, 20.264], [0.505, 6.906, 22.039], [2.244, 2.946, 21.65], [7.007, 5.019, 14.084], [5.837, 1.909, 17.906], [7.08, 9.298, 15.968], [9.203, 5.537, 16.455], [0.499, 10.787, 20.544], [0.492, 1.652, 22.019], [9.25, 8.203, 21.664], [0.459, 9.622, 16.634], [7.497, 5.539, 20.561], [0.567, 11.002, 18.414], [3.995, 4.094, 22.079], [0.502, 9.349, 22.077], [6.319, 3.721, 12.787], [7.667, 8.548, 11.098], [5.666, 7.05, 14.279], [7.951, 5.788, 12.502], [5.129, 8.639, 15.536], [2.32, 8.535, 16.306], [3.098, 10.291, 13.445], [5.695, 10.654, 13.026], [7.466, 7.957, 14.599], [2.276, 11.055, 16.32], [1.766, 0.872, 14.389], [6.208, 1.632, 15.002], [9.178, 8.686, 13.815], [2.337, 8.601, 14.284]]}, "run_times": ["melt and quench of 2 cells with the learned potential PET-MAD, 64 runs (158 atoms): 2,810 to 4,881 s each on 4 vCPUs (AMD EPYC, Intel Xeon).", "r²SCAN relaxation, 128 runs (158 atoms): 86 to 916 s each on 16 vCPUs (AMD EPYC, Intel Xeon).", "HSE06 single point, 4 runs (158 atoms): 367 to 1,049 s each on 16 vCPUs (AMD EPYC, Intel Xeon)."]}